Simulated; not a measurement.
{"material": "Pnma YF₃(101) on Pm-3m NiAl(111)", "what": "A dielectric film's permittivity, and the inverse capacitance of its ideal interface, calculated in r²SCAN+rVV10", "check_against_measurements": "The interface capacitance from this method failed its check against measurements, so it is only an ideal, abrupt interface's and shouldn't be taken for a real device's. On six measured capacitors it did worse than guessing, being about 60 m²/F too low for two of amorphous Al₂O₃, for which sapphire stood in, and from 7 too low to 9 too high for the others. The permittivities were far better than guessing, but also missed the bars that were set beforehand: the static one through a few crystals with soft modes, and the electronic one narrowly.", "cell": {"method": "Both lattices are from r²SCAN+rVV10 in VASP, and the electrode is strained to fit the film. This is the pair's smallest fit, whose faces needn't be those that would grow. The learned potential PET-MAD, with D3's dispersion, relaxed 32 placings and chose the endings and how the two lie. r²SCAN+rVV10 in our DFT code then relaxed the stack to 0.01 eV/Å, within any symmetry that it nearly had, and with the electrode's last 3 Å held where that potential left it. The DFT runs have no spin. It wasn't searched for unstable modes, and nothing tests whether the two would react.", "film": {"bulk_lattice_lengths_A": [6.37, 6.835, 4.34], "atoms": 96, "thickness_between_outer_atoms_A": 21.6, "plane_at_the_interface_before_relaxing": "1 F"}, "electrode": {"bulk_lattice_lengths_A": [2.857, 2.857, 2.857], "atoms": 48, "thickness_between_outer_atoms_A": 9.1, "plane_at_the_interface_before_relaxing": "4 Al", "strain_in_the_plane": "−2.3% and −4.6%"}, "shortest_distance_across": "1.78 Å, from the electrode's Al to the film's F"}, "definitions": "The permittivity is along the film's normal. For a film of thickness t, 1/C per area is t/(ε ε₀) plus this one interface's inverse capacitance, and a capacitor's other interface adds its own. t counts from where the film would begin if all its atoms had the density of its middle, and each Å by which that plane is moved into the film adds 11.29/ε m²/F. A negative value only means that the film acts thinner than t. The added oxide thickness is the same quantity in Å of SiO₂. The electrode's imperfect screening is included. A small part of that, the Fermi level's rise within its bands, was worked out from its levels outside the program. Here t counts from 1.39 Å above the electrode's highest atom. Our DFT code's own output counts t from the input's dielectric_boundary, midway between the two sides, and lacks that small part, so it prints another value.", "with_relaxed_ions": {"method": "r²SCAN+rVV10, on 4×4 k-points with 0.15 eV of Gaussian smearing. A charged sheet over the film draws in 3×10¹² electrons per cm², and the values come from a straight line through the potential's change in the film. The ions relax in its field, at 0 K, with the film free along its normal and in shear but clamped in its plane. Constant forces cancel those that the first relaxation left.", "program": "Our DFT code (PAW, 500 eV)", "known_error": "The permittivity was a median of 4% from measurements at room temperature, on 39 crystals, but four of the five measured above 30 came out 18 to 110% too high. The inverse capacitance failed its check, and in trials on about 40 stacks a thicker film, a tighter relaxation or an electrode's finer k-mesh moved it by up to 0.8 m²/F, but for one that then fell into another structure.", "warnings": ["Some of these results are doubtful; see the notes after them."], "errors_from_the_lines_bend_and_any_leak_alone": {"permittivity": 0.4, "inverse_capacitance_m2_per_F": 0.3}, "static_permittivity": 12.0, "inverse_interface_capacitance_m2_per_F": 0.2, "added_oxide_thickness_A": 0.1, "notes_on_the_results": {"warnings": ["The gate stack's results may be inaccurate because the permittivity varies by 2.9% near the middle of the film. Use a thicker film of one material."]}}, "with_frozen_ions": {"method": "r²SCAN+rVV10, on 4×4 k-points with 0.15 eV of Gaussian smearing. A charged sheet over the film draws in 3×10¹² electrons per cm², and the values come from a straight line through the potential's change in the film. The ions are frozen.", "program": "Our DFT code (PAW, 500 eV)", "known_error": "The permittivity was 5% too high on average, against 36 measured crystals. This inverse capacitance wasn't compared with measurements. A k-mesh twice as fine moved it by up to 0.3 m²/F on ten electrodes. VASP repeated it within 0.5 on five of the six stacks that had a value in both codes.", "errors_from_the_lines_bend_and_any_leak_alone": {"permittivity": 0.002, "inverse_capacitance_m2_per_F": 0.04}, "electronic_permittivity": 2.56, "inverse_interface_capacitance_m2_per_F": 0.7, "added_oxide_thickness_A": 0.2}, "bulk_crystal": {"method": "The dielectric response of the film's bulk crystal in r²SCAN+rVV10, along the film's normal, at 0 K and in a fixed cell", "program": "our DFT code", "known_error": "Against measurements, the electronic value was 5% too high on average (41 crystals). The static one was a median of 5% off (43), but up to 60% too high where a mode is soft, and over three times too high in rutile.", "pressure_at_this_lattice_GPa": 0.1, "static_permittivity": 11.8, "electronic_permittivity": 2.56}, "structure": {"about": "As relaxed above. The first 96 atoms are the film's.", "cell_in_the_plane_A": [[6.835, 0.0], [0.0, 7.708]], "symbols": "F F F F Y Y F F F F Y Y F F F F F F F F Y Y F F F F Y Y F F F F F F F F Y Y F F F F Y Y F F F F F F F F Y Y F F F F Y Y F F F F F F F F Y Y F F F F Y Y F F F F F F F F Y Y F F F F Y Y F F F F Ni Al Ni Al Ni Al Ni Al Ni Al Ni Al Ni Al Ni Al Ni Al Ni Al Ni Al Ni Al Ni Al Ni Al Ni Al Ni Al Ni Al Ni Al Ni Al Ni Al Ni Al Ni Al Ni Al Ni Al", "positions_A": "1.75 5.81 38.16; 1.75 2.05 37.61; 3.82 0.33 37.42; 6.52 0.33 37.42; 1.75 4.07 36.85; 1.75 7.65 36.74; 3.93 3.42 36.62; 6.41 3.42 36.62; 3.14 5.77 36.07; 0.37 5.77 36.07; 5.17 1.42 36.08; 5.17 5.00 35.45; 3.02 1.25 35.23; 0.48 1.25 35.23; 5.17 7.22 34.85; 1.75 3.70 34.68; 5.17 2.97 34.30; 1.75 7.02 33.95; 3.90 5.32 33.62; 6.44 5.32 33.62; 1.75 1.47 33.37; 1.75 5.07 32.84; 3.90 0.89 32.82; 6.44 0.89 32.82; 3.03 3.20 32.50; 0.47 3.20 32.50; 5.17 6.76 32.37; 5.17 2.59 31.96; 3.04 6.50 31.59; 0.46 6.50 31.58; 5.17 4.78 31.22; 1.75 1.15 31.08; 5.17 0.51 30.60; 1.75 4.58 30.46; 3.89 2.87 30.08; 6.45 2.87 30.09; 1.75 6.78 29.73; 1.75 2.61 29.30; 3.89 6.15 29.21; 6.45 6.15 29.21; 3.03 0.77 28.87; 0.47 0.77 28.87; 5.17 4.29 28.81; 5.17 0.13 28.34; 3.03 4.03 28.03; 0.48 4.03 28.04; 5.17 2.32 27.64; 1.75 6.41 27.48; 5.17 5.75 27.02; 1.75 2.13 26.86; 3.89 0.42 26.47; 6.45 0.42 26.47; 1.75 4.32 26.16; 1.75 0.16 25.69; 3.89 3.69 25.63; 6.44 3.70 25.64; 3.03 6.02 25.28; 0.47 6.02 25.28; 5.17 1.85 25.21; 5.17 5.39 24.76; 3.03 1.59 24.43; 0.48 1.60 24.44; 5.17 7.59 24.04; 1.74 3.96 23.90; 5.18 3.31 23.43; 1.74 7.39 23.30; 3.89 5.68 22.89; 6.44 5.68 22.88; 1.76 1.87 22.55; 1.74 5.42 22.13; 3.91 1.26 22.04; 6.46 1.24 22.06; 3.04 3.58 21.72; 0.48 3.56 21.68; 5.16 7.12 21.62; 5.19 2.94 21.17; 2.96 6.91 20.95; 0.45 6.87 20.83; 5.18 5.13 20.48; 1.77 1.52 20.24; 5.24 0.93 19.86; 1.74 4.98 19.71; 3.89 3.19 19.35; 6.48 3.29 19.24; 1.79 7.20 19.03; 1.79 3.05 18.42; 3.95 6.63 18.74; 6.56 6.50 18.34; 3.01 1.11 17.96; 0.49 1.17 18.04; 5.11 4.70 18.11; 5.21 0.57 17.56; 3.02 4.54 17.44; 0.40 4.28 16.99; 4.88 2.71 16.95; 4.76 6.31 16.59; 3.26 0.61 6.00; 5.51 0.61 6.56; 4.37 2.54 7.43; 3.21 0.61 8.31; 5.48 0.61 9.11; 4.33 2.53 9.97; 3.19 0.61 10.86; 5.45 0.62 11.67; 4.29 2.53 12.52; 3.15 0.62 13.44; 5.41 0.64 14.21; 4.32 2.63 15.04; 3.26 4.47 6.00; 5.51 4.47 6.56; 4.37 6.39 7.43; 3.21 4.46 8.31; 5.48 4.46 9.10; 4.32 6.39 9.96; 3.16 4.46 10.84; 5.44 4.46 11.60; 4.29 6.40 12.48; 3.12 4.45 13.40; 5.42 4.46 13.98; 4.25 6.32 14.88; 6.67 2.54 6.00; 2.10 2.54 6.56; 0.95 4.47 7.43; 6.63 2.54 8.31; 2.06 2.54 9.11; 0.91 4.46 9.97; 6.60 2.53 10.83; 2.03 2.53 11.67; 0.87 4.47 12.52; 6.59 2.53 13.41; 2.01 2.55 14.19; 0.78 4.46 15.10; 6.67 6.39 6.00; 2.10 6.39 6.56; 0.95 0.61 7.43; 6.63 6.39 8.31; 2.06 6.39 9.11; 0.92 0.61 9.98; 6.59 6.40 10.82; 2.02 6.40 11.65; 0.88 0.61 12.55; 6.55 6.41 13.40; 1.97 6.38 14.12; 0.88 0.60 15.05"}, "run_times": ["structure search with the learned potential PET-MAD and D3 (144 atoms): 412 s on 16 vCPUs (AMD EPYC).", "r²SCAN+rVV10 relaxation of the stack in our DFT code (144 atoms): 468 s on 32 vCPUs (AMD EPYC).", "r²SCAN+rVV10 gating of the stack with frozen ions in our DFT code (144 atoms): 538 s on 32 vCPUs (AMD EPYC).", "r²SCAN+rVV10 gating of the stack with relaxed ions in our DFT code (144 atoms): 1,643 s on 60 vCPUs (Intel Xeon).", "r²SCAN+rVV10 dielectric response of the bulk crystal in our DFT code (16 atoms): 50 s on 16 vCPUs (AMD EPYC)."]}